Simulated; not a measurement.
{"material": "amorphous Hf₀.₇Si₀.₃O₂ on Ge", "family": "amorphous insulators on silicon, germanium and other cubic channels", "design": {"channel": "Ge", "host": "Hf", "guest": "Si", "share": 0.3, "nitrogen": 0}, "what": "one periodic stack of amorphous Hf₀.₇Si₀.₃O₂ and Ge(001), with two interfaces", "formula": "Hf30Ge88O102Si13", "method": "A stack is periodic, with two abrupt interfaces on Ge(001), and has no native oxide, interlayer, hydrogen or fixed charge. The insulator has just enough extra anions to take the electrons of the faces' cut bonds. The insulator was melted and quenched between the faces by the learned potential PET-MAD, with every mass set to 25 u, under restraints that keep the channel whole, its back bonds free of anions, the anions apart and the film unpolarised. Then r²SCAN relaxed it for up to about eight steps at one k-point, with the channel's inner planes held, and lined up the two sides by the potentials at their atoms. The insulator's edges are medians over 6 cells of the glass alone, which PET-MAD quenched and r²SCAN relaxed. They are from PBE0 with 1/ε∞ of exact exchange, in one snapshot of PET-MAD's zero-point and 300 K vibrations. The channel's edges are HSE06's at r²SCAN's lattice, with the valence edge raised as spin–orbit coupling raises r²SCAN's. The code is our DFT code, but for the channel's lattice and spin–orbit shift and the glass's ε∞, which are VASP's.", "check_against_measurements": {"summary": "This method failed its check, against internal photoemission from one group on 12 channels and photoemission from seven groups on silicon. Between channels, a change in the insulator's conduction edge over the channel's valence edge was 0.68 eV off (root mean square), where 0.5 was allowed and predicting no change gives 0.70. A change of insulator was 0.69 eV off for electrons, against 0.64, and 0.87 for holes, against 0.92. Without silica, both were about twice as far off as predicting no change. Against internal photoemission, the conduction edges of insulators other than silica lay 0.5 eV too low on silicon, on average, and 0.5 eV too high on germanium. Barriers for holes were 0.7 eV too high on average, and Al₂O₃'s and HfO₂'s on silicon 0.9 to 2.3 eV too high. Nine of the alloy channels weren't compared, SiGe among them. The channel's gap, which the barrier for electrons subtracts, is unchecked, as are the density, the permittivity and the bonds.", "properties": {}}, "caveats": ["The potential feels no long-range field, and it sets where the ions near the interface end up, and so the interface's dipole. Melting eight pairs again in r²SCAN moved their mean barriers by up to 0.7 eV, and the standard errors leave that out.", "A stack has a gap if r²SCAN gives it over 0.3 eV at its one k-point. The others are averaged in, and the mean is unsound if they are the majority.", "By our own rule, a cell is partly crystallised if its cations' strongest Bragg peak is over half a perfect crystal's. Glassy ones have 0.15 to 0.4 of it, and some lie between.", "The hybrid's gaps of these glasses can miss those of real films by about 2 eV either way. Silica's is 9.9 eV against a measured 8.9 (Afanas'ev and Stesmans, 2000)."], "against_photoemission": "This very pair wasn't compared. In the check's HfO₂ on Ge, the insulator's conduction edge over the channel's valence edge is 0.52 eV above one group's measured value, and the barrier for holes is within 0.1 eV of what follows from that group's gap of the insulator. This design may miss by another amount.", "this_stack": {"electron_barrier_ev": 3.129, "hole_barrier_ev": 3.153, "r2scan_gap_at_one_k_point_ev": 0.768}, "mean_of_all_stacks": {"electron_barrier_ev": 3.202, "hole_barrier_ev": 3.081, "percent_with_a_gap": 80.0}, "partly_crystallised": false, "strongest_bragg_peak_of_the_cations": 0.173, "mean_atom_of_the_channel_faces": {"bonds_to_insulator_anions": 2.0, "bonds_to_insulator_cations": 0.0, "bonds_along_the_face": 0.0, "share_with_under_four_bonds": 0.0}, "largest_force_left_ev_angstrom": 0.043, "quench_ps": 14.4, "structure_from_learned_potential": {"lattice_angstrom": [[11.361, 0.0, 0.0], [0.0, 11.361, 0.0], [0.0, 0.0, 31.887]], "sites_fractional": [["Ge", 0.0474, 0.0232, 0.4507], ["Ge", 0.2352, 0.2416, 0.4392], ["Ge", 0.9819, 0.4875, 0.4536], ["Ge", 0.2797, 0.7707, 0.4469], ["Ge", 0.4733, 0.9923, 0.4481], ["Ge", 0.7713, 0.2778, 0.451], ["Ge", 0.5243, 0.5319, 0.4477], ["Ge", 0.7298, 0.7474, 0.4404], ["Ge", 0.1163, 0.385, 0.4023], ["Ge", 0.3735, 0.1257, 0.3988], ["Ge", 0.1351, 0.8777, 0.4024], ["Ge", 0.3817, 0.6311, 0.401], ["Ge", 0.632, 0.3826, 0.4039], ["Ge", 0.8821, 0.1256, 0.4089], ["Ge", 0.6166, 0.8887, 0.4004], ["Ge", 0.8779, 0.6251, 0.4041], ["Ge", 0.9979, 0.2505, 0.3586], ["Ge", 0.2518, 1.0, 0.3552], ["Ge", 0.0026, 0.7524, 0.3593], ["Ge", 0.2514, 0.5031, 0.3585], ["Ge", 0.5045, 0.2548, 0.3586], ["Ge", 0.7554, 0.0066, 0.3594], ["Ge", 0.5024, 0.7544, 0.3557], ["Ge", 0.754, 0.5036, 0.3572], ["Ge", 0.125, 0.125, 0.3117], ["Ge", 0.375, 0.375, 0.3117], ["Ge", 0.125, 0.625, 0.3117], ["Ge", 0.375, 0.875, 0.3117], ["Ge", 0.625, 0.125, 0.3117], ["Ge", 0.875, 0.375, 0.3117], ["Ge", 0.625, 0.625, 0.3117], ["Ge", 0.875, 0.875, 0.3117], ["Ge", 0.0, 0.0, 0.2672], ["Ge", 0.25, 0.25, 0.2672], ["Ge", 0.0, 0.5, 0.2672], ["Ge", 0.25, 0.75, 0.2672], ["Ge", 0.5, 0.0, 0.2672], ["Ge", 0.75, 0.25, 0.2672], ["Ge", 0.5, 0.5, 0.2672], ["Ge", 0.75, 0.75, 0.2672], ["Ge", 0.125, 0.375, 0.2227], ["Ge", 0.375, 0.125, 0.2227], ["Ge", 0.125, 0.875, 0.2227], ["Ge", 0.375, 0.625, 0.2227], ["Ge", 0.625, 0.375, 0.2227], ["Ge", 0.875, 0.125, 0.2227], ["Ge", 0.625, 0.875, 0.2227], ["Ge", 0.875, 0.625, 0.2227], ["Ge", 0.0, 0.25, 0.1781], ["Ge", 0.25, 0.0, 0.1781], ["Ge", 0.0, 0.75, 0.1781], ["Ge", 0.25, 0.5, 0.1781], ["Ge", 0.5, 0.25, 0.1781], ["Ge", 0.75, 0.0, 0.1781], ["Ge", 0.5, 0.75, 0.1781], ["Ge", 0.75, 0.5, 0.1781], ["Ge", 0.125, 0.125, 0.1336], ["Ge", 0.375, 0.375, 0.1336], ["Ge", 0.125, 0.625, 0.1336], ["Ge", 0.375, 0.875, 0.1336], ["Ge", 0.625, 0.125, 0.1336], ["Ge", 0.875, 0.375, 0.1336], ["Ge", 0.625, 0.625, 0.1336], ["Ge", 0.875, 0.875, 0.1336], ["Ge", 0.0024, 0.9991, 0.0871], ["Ge", 0.2485, 0.2454, 0.0886], ["Ge", 0.0101, 0.4953, 0.0871], ["Ge", 0.2501, 0.7491, 0.0885], ["Ge", 0.5111, 0.9888, 0.0898], ["Ge", 0.7593, 0.2458, 0.0912], ["Ge", 0.5061, 0.5006, 0.0914], ["Ge", 0.7586, 0.7468, 0.0842], ["Ge", 0.1368, 0.3705, 0.0394], ["Ge", 0.3797, 0.1134, 0.0512], ["Ge", 0.1376, 0.8845, 0.0424], ["Ge", 0.3849, 0.6236, 0.0473], ["Ge", 0.6394, 0.3787, 0.0512], ["Ge", 0.8815, 0.1294, 0.0431], ["Ge", 0.6374, 0.8798, 0.0383], ["Ge", 0.8968, 0.622, 0.0399], ["Ge", 0.9923, 0.2635, 0.993], ["Ge", 0.2889, 0.9866, 0.9988], ["Ge", 0.0529, 0.7326, 0.9973], ["Ge", 0.3121, 0.4578, 0.0051], ["Ge", 0.5101, 0.2443, 0.017], ["Ge", 0.7231, 0.0539, 0.9966], ["Ge", 0.4847, 0.7656, 0.0014], ["Ge", 0.7798, 0.4714, 0.0032], ["O", 0.7042, 0.7338, 0.9115], ["O", 0.6765, 0.963, 0.8691], ["O", 0.6817, 0.2325, 0.5877], ["O", 0.2511, 0.0555, 0.7744], ["O", 0.5078, 0.5803, 0.6422], ["O", 0.833, 0.2111, 0.6399], ["Hf", 0.3396, 0.564, 0.6439], ["Hf", 0.8872, 0.0202, 0.7473], ["Hf", 0.4377, 0.0466, 0.7932], ["O", 0.5226, 0.677, 0.9583], ["O", 0.46, 0.874, 0.8132], ["O", 0.3551, 0.779, 0.7459], ["O", 0.9464, 0.7839, 0.6344], ["Hf", 0.8628, 0.5831, 0.5912], ["O", 0.7812, 0.0122, 0.7973], ["O", 0.1748, 0.6377, 0.9887], ["O", 0.4495, 0.2965, 0.5413], ["Hf", 0.1882, 0.6227, 0.9242], ["O", 0.0388, 0.0125, 0.7881], ["Hf", 0.8186, 0.319, 0.8189], ["O", 0.2432, 0.2833, 0.9124], ["O", 0.8632, 0.6906, 0.8336], ["Hf", 0.108, 0.1909, 0.7844], ["O", 0.0761, 0.667, 0.6818], ["O", 0.369, 0.1766, 0.6312], ["Hf", 0.7613, 0.8146, 0.8622], ["O", 0.3006, 0.7325, 0.6696], ["O", 0.8778, 0.3472, 0.7061], ["Si", 0.2182, 0.3894, 0.7167], ["O", 0.5746, 0.1163, 0.8206], ["O", 0.3022, 0.2824, 0.6948], ["O", 0.1024, 0.3821, 0.6883], ["O", 0.7074, 0.2823, 0.7703], ["O", 0.2766, 0.491, 0.879], ["O", 0.1346, 0.1936, 0.8488], ["O", 0.5901, 0.4137, 0.7183], ["Hf", 0.902, 0.7111, 0.6968], ["O", 0.3957, 0.3995, 0.8054], ["Hf", 0.4291, 0.1358, 0.698], ["O", 0.3861, 0.8733, 0.9815], ["O", 0.0348, 0.6035, 0.5861], ["O", 0.377, 0.9306, 0.5919], ["Hf", 0.1272, 0.7461, 0.6236], ["O", 0.8099, 0.7667, 0.5733], ["Hf", 0.0089, 0.6056, 0.8139], ["O", 0.3047, 0.7396, 0.903], ["Si", 0.3742, 0.3919, 0.5138], ["O", 0.3351, 0.9959, 0.6779], ["O", 0.7339, 0.5685, 0.5492], ["O", 0.0342, 0.5451, 0.5002], ["Hf", 0.9941, 0.2484, 0.677], ["O", 0.562, 0.8045, 0.5673], ["O", 0.5173, 0.0616, 0.4942], ["O", 0.4727, 0.4875, 0.4968], ["O", 0.9529, 0.9528, 0.5724], ["O", 0.6353, 0.3714, 0.8398], ["Hf", 0.2499, 0.0296, 0.6158], ["O", 0.0953, 0.4573, 0.8345], ["O", 0.1659, 0.6109, 0.7788], ["Hf", 0.4378, 0.8491, 0.6929], ["Hf", 0.6784, 0.7209, 0.5322], ["O", 0.1334, 0.8661, 0.7331], ["Hf", 0.2719, 0.5083, 0.8157], ["O", 0.7217, 0.5554, 0.9628], ["O", 0.8726, 0.8692, 0.7189], ["O", 0.0721, 0.4873, 0.9248], ["Hf", 0.8187, 0.2294, 0.9181], ["O", 0.1474, 0.2007, 0.6361], ["O", 0.2896, 0.404, 0.6257], ["Si", 0.044, 0.824, 0.8922], ["Hf", 0.1645, 0.6068, 0.5378], ["O", 0.8621, 0.4846, 0.8049], ["Hf", 0.5482, 0.3705, 0.7793], ["Hf", 0.5013, 0.7182, 0.7799], ["Si", 0.0754, 0.9317, 0.546], ["O", 0.7866, 0.1112, 0.7097], ["O", 0.9164, 0.8732, 0.8834], ["O", 0.8581, 0.3489, 0.9784], ["Hf", 0.6865, 0.082, 0.6318], ["O", 0.2689, 0.4637, 0.5352], ["O", 0.034, 0.1425, 0.7228], ["Si", 0.3333, 0.3939, 0.9117], ["O", 0.5907, 0.5532, 0.7848], ["Hf", 0.2013, 0.7055, 0.7262], ["Si", 0.1577, 0.9405, 0.7749], ["Si", 0.6997, 0.0636, 0.8352], ["Si", 0.6342, 0.627, 0.9322], ["O", 0.6792, 0.3304, 0.9199], ["Hf", 0.7225, 0.2781, 0.7063], ["O", 0.2379, 0.6946, 0.4912], ["O", 0.2827, 0.5172, 0.7086], ["O", 0.0365, 0.9399, 0.4968], ["O", 0.6981, 0.2357, 0.4969], ["O", 0.1417, 0.9292, 0.888], ["Si", 0.5153, 0.914, 0.5945], ["O", 0.7943, 0.6134, 0.6484], ["O", 0.1458, 0.9103, 0.6374], ["O", 0.6936, 0.3905, 0.6498], ["O", 0.7742, 0.1698, 0.8589], ["O", 0.8657, 0.4048, 0.5937], ["O", 0.6212, 0.6488, 0.4682], ["O", 0.4609, 0.3504, 0.8981], ["O", 0.3119, 0.4923, 0.9501], ["O", 0.1429, 0.1403, 0.4667], ["Hf", 0.7607, 0.6226, 0.7843], ["O", 0.3436, 0.0218, 0.8575], ["O", 0.4125, 0.3402, 0.9898], ["O", 0.4562, 0.2071, 0.7563], ["O", 0.5898, 0.5382, 0.8957], ["O", 0.1174, 0.7979, 0.5585], ["O", 0.3712, 0.66, 0.821], ["O", 0.8765, 0.3807, 0.4702], ["O", 0.168, 0.0303, 0.5604], ["O", 0.4855, 0.9858, 0.7351], ["O", 0.1934, 0.8479, 0.8106], ["O", 0.5881, 0.1689, 0.6746], ["O", 0.758, 0.6226, 0.7226], ["Si", 0.5932, 0.397, 0.8877], ["O", 0.2461, 0.0613, 0.9539], ["O", 0.6645, 0.7607, 0.8066], ["Hf", 0.6426, 0.5525, 0.6797], ["O", 0.9466, 0.6635, 0.7583], ["O", 0.0849, 0.7, 0.8676], ["Hf", 0.0775, 0.3556, 0.8874], ["O", 0.5857, 0.038, 0.5799], ["O", 0.9044, 0.3414, 0.8767], ["O", 0.3284, 0.3173, 0.4735], ["O", 0.7914, 0.9499, 0.6287], ["O", 0.0563, 0.7646, 0.9404], ["O", 0.7968, 0.0774, 0.9489], ["Hf", 0.2194, 0.089, 0.8927], ["Hf", 0.3201, 0.8302, 0.8512], ["O", 0.6008, 0.1502, 0.986], ["O", 0.5483, 0.7159, 0.7156], ["O", 0.193, 0.3471, 0.7646], ["O", 0.2577, 0.6404, 0.5964], ["Hf", 0.5751, 0.18, 0.5348], ["O", 0.5547, 0.9176, 0.6448], ["O", 0.3804, 0.878, 0.4669], ["Si", 0.7692, 0.3218, 0.6136], ["Si", 0.8754, 0.8676, 0.6014], ["Si", 0.2697, 0.2744, 0.6422], ["O", 0.9457, 0.2339, 0.7927], ["O", 0.7692, 0.8096, 0.4887], ["O", 0.0068, 0.227, 0.938]]}, "structure_after_r2scan": {"lattice_angstrom": [[11.361, 0.0, 0.0], [0.0, 11.361, 0.0], [0.0, 0.0, 31.887]], "sites_fractional": [["Ge", 0.0369, 0.0231, 0.4482], ["Ge", 0.2259, 0.2374, 0.4364], ["Ge", 0.9706, 0.4821, 0.4485], ["Ge", 0.2699, 0.7676, 0.4452], ["Ge", 0.4651, 0.9868, 0.4438], ["Ge", 0.76, 0.2741, 0.4489], ["Ge", 0.5125, 0.5271, 0.4444], ["Ge", 0.7221, 0.7437, 0.4397], ["Ge", 0.1095, 0.3808, 0.4], ["Ge", 0.3663, 0.1235, 0.397], ["Ge", 0.1279, 0.8776, 0.4018], ["Ge", 0.3715, 0.6284, 0.3997], ["Ge", 0.6239, 0.3796, 0.4028], ["Ge", 0.8735, 0.1243, 0.4081], ["Ge", 0.6138, 0.8853, 0.3993], ["Ge", 0.87, 0.625, 0.4027], ["Ge", 0.9927, 0.2461, 0.3572], ["Ge", 0.2472, 0.996, 0.3539], ["Ge", 0.9993, 0.7504, 0.358], ["Ge", 0.2468, 0.4989, 0.3568], ["Ge", 0.5003, 0.2513, 0.3571], ["Ge", 0.7524, 0.0035, 0.3579], ["Ge", 0.4983, 0.7504, 0.3551], ["Ge", 0.7489, 0.5004, 0.3563], ["Ge", 0.125, 0.125, 0.3117], ["Ge", 0.375, 0.375, 0.3117], ["Ge", 0.125, 0.625, 0.3117], ["Ge", 0.375, 0.875, 0.3117], ["Ge", 0.625, 0.125, 0.3117], ["Ge", 0.875, 0.375, 0.3117], ["Ge", 0.625, 0.625, 0.3117], ["Ge", 0.875, 0.875, 0.3117], ["Ge", 0.0, 0.0, 0.2672], ["Ge", 0.25, 0.25, 0.2672], ["Ge", 0.0, 0.5, 0.2672], ["Ge", 0.25, 0.75, 0.2672], ["Ge", 0.5, 0.0, 0.2672], ["Ge", 0.75, 0.25, 0.2672], ["Ge", 0.5, 0.5, 0.2672], ["Ge", 0.75, 0.75, 0.2672], ["Ge", 0.125, 0.375, 0.2227], ["Ge", 0.375, 0.125, 0.2227], ["Ge", 0.125, 0.875, 0.2227], ["Ge", 0.375, 0.625, 0.2227], ["Ge", 0.625, 0.375, 0.2227], ["Ge", 0.875, 0.125, 0.2227], ["Ge", 0.625, 0.875, 0.2227], ["Ge", 0.875, 0.625, 0.2227], ["Ge", 0.0, 0.25, 0.1781], ["Ge", 0.25, 0.0, 0.1781], ["Ge", 0.0, 0.75, 0.1781], ["Ge", 0.25, 0.5, 0.1781], ["Ge", 0.5, 0.25, 0.1781], ["Ge", 0.75, 0.0, 0.1781], ["Ge", 0.5, 0.75, 0.1781], ["Ge", 0.75, 0.5, 0.1781], ["Ge", 0.125, 0.125, 0.1336], ["Ge", 0.375, 0.375, 0.1336], ["Ge", 0.125, 0.625, 0.1336], ["Ge", 0.375, 0.875, 0.1336], ["Ge", 0.625, 0.125, 0.1336], ["Ge", 0.875, 0.375, 0.1336], ["Ge", 0.625, 0.625, 0.1336], ["Ge", 0.875, 0.875, 0.1336], ["Ge", 0.9995, 0.0006, 0.0873], ["Ge", 0.2447, 0.246, 0.0887], ["Ge", 0.0061, 0.497, 0.0868], ["Ge", 0.2475, 0.7492, 0.0881], ["Ge", 0.5068, 0.9916, 0.09], ["Ge", 0.7554, 0.2502, 0.0907], ["Ge", 0.5019, 0.5041, 0.0911], ["Ge", 0.7551, 0.7483, 0.0849], ["Ge", 0.1272, 0.3681, 0.0388], ["Ge", 0.3728, 0.1127, 0.0502], ["Ge", 0.131, 0.883, 0.0416], ["Ge", 0.378, 0.6225, 0.0455], ["Ge", 0.6317, 0.3811, 0.0499], ["Ge", 0.8732, 0.128, 0.0432], ["Ge", 0.6296, 0.8783, 0.0391], ["Ge", 0.8862, 0.6204, 0.0394], ["Ge", 0.9751, 0.2638, 0.993], ["Ge", 0.2809, 0.9843, 0.9978], ["Ge", 0.0413, 0.73, 0.9983], ["Ge", 0.3028, 0.4536, 0.0052], ["Ge", 0.504, 0.2439, 0.0165], ["Ge", 0.7147, 0.0502, 0.9976], ["Ge", 0.4777, 0.7671, 0.0011], ["Ge", 0.7665, 0.4758, 0.0003], ["O", 0.6823, 0.7116, 0.8974], ["O", 0.6407, 0.9546, 0.8733], ["O", 0.6522, 0.2217, 0.5865], ["O", 0.2191, 0.0443, 0.7724], ["O", 0.4722, 0.5633, 0.6402], ["O", 0.7941, 0.1964, 0.6419], ["Hf", 0.3044, 0.5495, 0.6423], ["Hf", 0.8533, 0.004, 0.7505], ["Hf", 0.408, 0.0379, 0.7915], ["O", 0.5222, 0.6877, 0.9569], ["O", 0.4322, 0.8652, 0.8102], ["O", 0.325, 0.763, 0.7432], ["O", 0.9119, 0.7759, 0.6331], ["Hf", 0.8302, 0.5709, 0.5897], ["O", 0.7553, 0.9863, 0.8049], ["O", 0.1597, 0.6328, 0.9883], ["O", 0.4323, 0.2949, 0.5369], ["Hf", 0.1649, 0.6137, 0.9242], ["O", 0.0085, 0.9974, 0.7886], ["Hf", 0.7871, 0.3109, 0.8202], ["O", 0.2163, 0.2748, 0.9121], ["O", 0.8467, 0.7018, 0.8247], ["Hf", 0.073, 0.1775, 0.7849], ["O", 0.0441, 0.6571, 0.6792], ["O", 0.3355, 0.1653, 0.6298], ["Hf", 0.7401, 0.8191, 0.8551], ["O", 0.268, 0.7195, 0.6675], ["O", 0.8437, 0.3332, 0.7059], ["Si", 0.1808, 0.3747, 0.7153], ["O", 0.5488, 0.1036, 0.8185], ["O", 0.2677, 0.27, 0.6935], ["O", 0.0665, 0.3664, 0.686], ["O", 0.677, 0.2805, 0.7709], ["O", 0.2551, 0.4814, 0.879], ["O", 0.106, 0.1836, 0.8487], ["O", 0.5565, 0.4051, 0.718], ["Hf", 0.8694, 0.6985, 0.6953], ["O", 0.3596, 0.3934, 0.8001], ["Hf", 0.3955, 0.1227, 0.6968], ["O", 0.3795, 0.8732, 0.9803], ["O", 0.0001, 0.5985, 0.5816], ["O", 0.3409, 0.9232, 0.5869], ["Hf", 0.0922, 0.7342, 0.621], ["O", 0.7703, 0.7555, 0.5739], ["Hf", 0.9831, 0.5962, 0.8122], ["O", 0.2805, 0.7286, 0.9016], ["Si", 0.3593, 0.3936, 0.51], ["O", 0.3031, 0.9817, 0.6747], ["O", 0.7076, 0.557, 0.5459], ["O", 0.0219, 0.542, 0.4948], ["Hf", 0.958, 0.2317, 0.6773], ["O", 0.5266, 0.7966, 0.5612], ["O", 0.5045, 0.0625, 0.4891], ["O", 0.4592, 0.4897, 0.4943], ["O", 0.9179, 0.935, 0.5677], ["O", 0.6049, 0.3649, 0.8409], ["Hf", 0.2148, 0.0193, 0.6137], ["O", 0.0702, 0.4494, 0.8347], ["O", 0.1398, 0.6018, 0.7785], ["Hf", 0.403, 0.8363, 0.6901], ["Hf", 0.6498, 0.7097, 0.5294], ["O", 0.1028, 0.852, 0.733], ["Hf", 0.2463, 0.5055, 0.8167], ["O", 0.7185, 0.5584, 0.9574], ["O", 0.84, 0.8548, 0.7203], ["O", 0.0493, 0.4789, 0.9245], ["Hf", 0.7945, 0.2233, 0.9199], ["O", 0.1134, 0.1843, 0.6357], ["O", 0.2526, 0.3902, 0.6237], ["Si", 0.0185, 0.8146, 0.8927], ["Hf", 0.1427, 0.6048, 0.5343], ["O", 0.8322, 0.4793, 0.8085], ["Hf", 0.5192, 0.3672, 0.7792], ["Hf", 0.4745, 0.7099, 0.7775], ["Si", 0.0438, 0.9222, 0.5428], ["O", 0.7511, 0.1009, 0.717], ["O", 0.8911, 0.8643, 0.8837], ["O", 0.8406, 0.3476, 0.9777], ["Hf", 0.6442, 0.0689, 0.6281], ["O", 0.2525, 0.4637, 0.5311], ["O", 0.997, 0.1268, 0.7233], ["Si", 0.3086, 0.3832, 0.9118], ["O", 0.5631, 0.5455, 0.7842], ["Hf", 0.1691, 0.6915, 0.7243], ["Si", 0.1284, 0.9282, 0.7744], ["Si", 0.6675, 0.0535, 0.839], ["Si", 0.6194, 0.622, 0.9285], ["O", 0.6534, 0.3219, 0.9212], ["Hf", 0.6877, 0.2647, 0.7068], ["O", 0.2248, 0.6945, 0.4898], ["O", 0.2445, 0.5029, 0.7066], ["O", 0.0134, 0.9359, 0.4929], ["O", 0.6843, 0.2349, 0.4949], ["O", 0.1165, 0.9202, 0.888], ["Si", 0.4792, 0.9053, 0.5887], ["O", 0.7592, 0.6025, 0.6468], ["O", 0.1125, 0.898, 0.6346], ["O", 0.6586, 0.3778, 0.6499], ["O", 0.7409, 0.1628, 0.8607], ["O", 0.8338, 0.3925, 0.5953], ["O", 0.6088, 0.6443, 0.4638], ["O", 0.4328, 0.3328, 0.897], ["O", 0.2907, 0.4826, 0.9499], ["O", 0.1357, 0.1363, 0.4648], ["Hf", 0.7362, 0.6148, 0.7826], ["O", 0.316, 0.0143, 0.855], ["O", 0.4038, 0.3382, 0.9889], ["O", 0.4266, 0.1942, 0.7547], ["O", 0.5528, 0.5238, 0.9003], ["O", 0.0907, 0.7897, 0.5549], ["O", 0.3474, 0.6534, 0.8202], ["O", 0.8688, 0.3743, 0.4663], ["O", 0.1302, 0.0244, 0.559], ["O", 0.4499, 0.9721, 0.7327], ["O", 0.1683, 0.8377, 0.8103], ["O", 0.5557, 0.1531, 0.674], ["O", 0.7252, 0.6126, 0.7213], ["Si", 0.5644, 0.3856, 0.8894], ["O", 0.2348, 0.0537, 0.9521], ["O", 0.6379, 0.7541, 0.8018], ["Hf", 0.6078, 0.5439, 0.6787], ["O", 0.9216, 0.6374, 0.7538], ["O", 0.0574, 0.6904, 0.8679], ["Hf", 0.052, 0.3463, 0.8874], ["O", 0.5504, 0.0298, 0.5746], ["O", 0.8791, 0.3286, 0.877], ["O", 0.3191, 0.3234, 0.4678], ["O", 0.7601, 0.9464, 0.6257], ["O", 0.0338, 0.7566, 0.941], ["O", 0.7854, 0.0675, 0.9491], ["Hf", 0.1946, 0.0794, 0.8919], ["Hf", 0.2964, 0.8217, 0.8503], ["O", 0.5964, 0.1502, 0.9857], ["O", 0.5175, 0.7026, 0.7117], ["O", 0.1522, 0.3292, 0.7623], ["O", 0.2236, 0.6276, 0.595], ["Hf", 0.5568, 0.1778, 0.5308], ["O", 0.5198, 0.9078, 0.6391], ["O", 0.3776, 0.8699, 0.4634], ["Si", 0.7364, 0.3093, 0.6147], ["Si", 0.8407, 0.8575, 0.5995], ["Si", 0.2345, 0.2612, 0.6412], ["O", 0.9091, 0.2173, 0.7939], ["O", 0.752, 0.7997, 0.4897], ["O", 0.9864, 0.2215, 0.9387]]}, "definitions": "The barrier for holes is the channel's valence edge less the insulator's, and that for electrons is the insulator's conduction edge less the channel's. By our own rule, the glass's valence edge passes over one filled level for every 20 anions, which in oxides usually puts it 0.2 to 0.7 eV under the highest, and with nitrogen can put it further. Its conduction edge passes over up to as many empty levels that are spread over fewer than ten atoms.", "run_times": ["r²SCAN and HSE06 on the channel's crystal in our DFT code (8 atoms): 44 s on 16 vCPUs (Intel Xeon).", "melt, quench and vibrations of the glass with PET-MAD, 6 runs (102 atoms): 1,969 to 2,621 s each on 4 vCPUs (AMD EPYC).", "r²SCAN relaxation of the glass in our DFT code, 6 runs (102 atoms): 174 to 953 s each on 16 vCPUs (AMD EPYC, Intel Xeon).", "levels of the glass in our DFT code, once with HSE06 and twice with dielectric-dependent PBE0, 6 runs (102 atoms): 341 to 704 s each on 16 vCPUs (AMD EPYC, Intel Xeon).", "melt and quench of the insulator on the channel with PET-MAD, 10 runs (233 atoms): 659 to 1,211 s each on 16 vCPUs (AMD EPYC, Intel Xeon).", "r²SCAN relaxation of the stack in our DFT code, 10 runs (233 atoms): 395 to 790 s each on 16 vCPUs (Intel Xeon)."]}